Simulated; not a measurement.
{"step": "SiBrI3* → SiBrI2* + I*", "face": "C54-TiSi₂(111)", "about": "Part of a network of reactions for the thermal atomic layer deposition of TiSi2 on itself. The slab was cut from the crystal at rev-vdW-DF2's lattice (a = 4.805, b = 8.267, c = 8.541 Å), and is 6.9 Å thick, with its lowest 42% of atoms held and Si outermost. In rev-vdW-DF2 it had the lowest surface energy of 26 endings of 9 low-index faces that aren't polar, each in its smallest cell, at chemical potentials midway between those of the film's equilibria with its two neighbouring solids. In rev-vdW-DF2's tests of this slab with Cl, CO and an adatom, a finer k-mesh than the energies' moved an energy of adsorption by up to 0.01 eV (1.1%), a wider cell (where the site was the same) by 0.006 eV (0.5%), and more held layers by 0.04 eV (3.5%), where the percentages are of those energies' mean size. The film is taken to be this form of the crystal, though it may grow in another, or be amorphous.", "method": "Plane-wave PAW DFT in our DFT code. rev-vdW-DF2 made the structures and vibrations, from starts that learned potentials proposed, and r²SCAN+rVV10, optB88-vdW and RPBE are single points on those structures. optB88-vdW is close kin to rev-vdW-DF2, so their agreement shows little, and RPBE has no dispersion, so it binds large fragments too weakly. A star marks what is adsorbed. Each fragment is alone in its cell on a clean face, where a film that grows is crowded and rough. Energies are electronic, with no zero-point energy unless they say so. The slab is Ti24Si48, with its lowest 30 atoms held, in a cell of 1.36 nm² by 25 Å, with a dipole correction. Its k-mesh is 2×2 shifted for structures and 3×3 for energies, which are extrapolated from a Gaussian smearing of 0.2 eV. Each energy had a search for lower electronic states. rev-vdW-DF2's also tested for a magnet, and the other methods have spin only where it found one. Wavenumbers are with the slab held still, so by the reduced mass the stretch of a bond to one of its atoms is too low, by up to about half where that atom is much the lighter. Reactants and products are each at their lowest found, and apart, from runs that aren't among those timed here. For a metal complex that any cycle doses, a whole silane, H2, O2, O3 and N2O, that is only among the forms in which it lands from the gas. Free molecules and solids were relaxed in rev-vdW-DF2 too, in cells and meshes of their own, and each method has one cutoff for them and the slab. Atoms count as bonded within 1.22 times the sum of their covalent radii plus 0.1 Å, and hollows of different stacking aren't told apart.", "search": "The learned potential PET-MAD began 18 scans and 40 guesses with the bonds half made, and refined the lowest, which it also tried at 24 other places. Another learned potential climbed from 32 copies of the lowest tops. DFT tried 4 of the lowest paths, and a lower one may exist. Moves between sites and conformers are taken to be faster than the step. One calculator jumped between all these structures, which is the likely cause of any warning on its trajectory's energy.", "known_errors": ["Against 15 barriers of small molecules on Ru, Rh, Ir and NiAl, derived from measurements (three are those of functionals that match molecular beams, one of them RPBE), the mean absolute error was 0.41 eV (46% of the mean size) in rev-vdW-DF2, 0.50 (55%) in r²SCAN+rVV10, 0.35 (39%) in optB88-vdW and 0.16 (18%) in RPBE. On average rev-vdW-DF2 put the 7 from the gas 0.56 eV (77%) too low, the 5 splittings on the surface 0.29 eV (31%) too low and the 3 recombinations 0.28 eV (22%) too high. In rev-vdW-DF2, 29 differences between them of over 0.2 eV (0.87 on average) were 58% off, and 86% had the right sign. So rev-vdW-DF2 missed our pass mark (0.2 eV and 25%, with differences under 50% off and 85% right in sign). RPBE met it. Trends between faces are barely tested. No measured case had a halogen, a precursor or a large ligand, or was on Mo or a silicide.", "A random 162 steps were searched again on PET-MAD alone, about three times as hard and from another seed. In rev-vdW-DF2 its top was over 0.1 eV lower (about 14% of a typical barrier) in 24, and that much higher in 11. Only 10 of the lower ones were converged saddles that lead to the products, and those were at most 0.5 eV lower.", "As a test of the program alone, VASP made r²SCAN+rVV10 single points on the same structures for 1099 steps of smaller fragments without spin. Its barriers differed from our DFT code's by a mean 0.004 eV (0.6% of their mean size), and by at most 0.03."], "outcome": "The top is a saddle that was converged on DFT's forces, with a negative curvature along its mode. DFT relaxations from its two sides gave the structures before and after it. Those could stop at 0.05 eV/Å, so either may be a shelf and no true minimum.", "top_above_the_reactants_eV": {"rev-vdW-DF2": 0.1, "r²SCAN+rVV10": 0.22, "optB88-vdW": 0.12, "RPBE": 0.27, "range": "0.17 eV, 96% of their mean size (0.12 eV without RPBE)"}, "top_above_the_free_molecule_eV": {"rev-vdW-DF2": -0.65, "r²SCAN+rVV10": -0.48, "optB88-vdW": -0.72, "RPBE": 0.65, "range": "1.37 eV, 219% of their mean size (0.24 eV without RPBE)", "signs": "differ, but only by RPBE's"}, "reaction_energy_eV": {"rev-vdW-DF2": -1.26, "r²SCAN+rVV10": -1.2, "optB88-vdW": -1.19, "RPBE": -1.02, "range": "0.24 eV, 21% of their mean size (0.07 eV without RPBE)", "signs": "agree"}, "rates": {"about": "By transition-state theory, at kT/h over the highest in free energy of the top and the two sides, with no tunnelling, diffusion or count of equivalent paths. Where two fragments meet, a constant is per site, and is to be multiplied by both coverages. The adsorbate's atoms vibrate harmonically on a rigid slab, with imaginary modes and those under 50 cm⁻¹ raised to that, which understates the entropy of what is loosely bound.", "°C": [200, 300, 400], "forward": {"rev-vdW-DF2_zero_point_change_to_the_top_eV": -0.02, "rev-vdW-DF2_prefactor_over_the_top_at_300_°C_per_s": "5.9e+12", "log10_rate_constant_per_s": {"rev-vdW-DF2": [11.8, 12.0, 12.1], "r²SCAN+rVV10": [10.6, 11.0, 11.3], "optB88-vdW": [11.6, 11.9, 12.0], "RPBE": [10.1, 10.6, 10.9], "range": [1.7, 1.4, 1.2], "range_without_RPBE": [1.2, 1.0, 0.8]}}, "backward": {"rev-vdW-DF2_zero_point_change_to_the_top_eV": 0.0, "rev-vdW-DF2_prefactor_over_the_top_at_300_°C_per_s": "3.8e+12", "log10_rate_constant_per_s": {"rev-vdW-DF2": [-1.9, 0.6, 2.4], "r²SCAN+rVV10": [-2.6, 0.1, 2.0], "optB88-vdW": [-1.4, 1.1, 2.8], "RPBE": [-1.1, 1.3, 3.0], "range": [1.5, 1.2, 1.0], "range_without_RPBE": [1.2, 1.0, 0.8]}}, "from_the_gas": {"about": "Of an ideal gas that is trapped at every collision, and then either leaves or takes this step, on 15 sites a nm².", "collisions_per_site_and_s_at_10_Pa": [3700.0, 3300.0, 3100.0], "log10_chance_per_collision": {"rev-vdW-DF2": [0.0, -0.1, -0.3], "r²SCAN+rVV10": [-0.3, -0.8, -1.2], "optB88-vdW": [0.0, 0.0, -0.1], "RPBE": [-12.1, -10.7, -9.6], "range": [12.1, 10.7, 9.5], "range_without_RPBE": [0.3, 0.8, 1.1]}}}, "in_rev-vdW-DF2": {"apart": {"SiBrI3*": "I to 1 Ti", "SiBrI2*": "Si to 1 Si and 1 Ti; I to 1 Si", "I*": "I to 1 Si and 1 Ti"}, "along_the_path": {"before": {"eV_against_the_top_on_the_structures_mesh": -0.09, "parting_Si2–I3_Å": 2.57, "bonded": "I to 1 Ti"}, "top": {"eV_against_the_top_on_the_structures_mesh": 0.0, "parting_Si2–I3_Å": 2.63, "bonded": "I to 1 Ti (×2)"}, "after": {"eV_against_the_top_on_the_structures_mesh": -0.88, "parting_Si2–I3_Å": 4.22, "bonded": "Si to 1 Si; I to 1 Si and 1 Ti"}}, "at_the_top": {"bonds_to_the_slab_Å": {"I3–Ti(s)": [3.04], "I5–Ti(s)": [3.34]}, "own_bonds_Å": {"Br1–Si2": 2.25, "Si2–I3": 2.63, "Si2–I4": 2.49, "Si2–I5": 2.61}, "bader_charge_e": -0.25, "bader_charges_e": {"Br1": -0.6, "Si2": 1.31, "I3": -0.3, "I4": -0.37, "I5": -0.29}, "work_function_eV": {"clean": 4.68, "with_it": 4.63}, "d_band_centre_of_the_bonded_atoms_when_clean_eV": 1.13, "largest_move_of_a_slab_atom_Å": 0.16, "wavenumbers_cm-1": "19i 17 22 28 34 43 52 61 64 67 79 97 282 331 407", "structure_Å": "Br1 0.00 0.00 5.44; Si2 -0.56 -0.27 3.27; I3 1.42 -1.57 2.12; I4 -2.65 -1.61 3.03; I5 -0.93 2.08 2.18; Ti(s) 0.98 -1.39 -0.88; Ti(s) -2.09 2.43 -0.93"}}, "notes": ["SiBrI3* is taken as it lands from the gas, with no full bond from its Si to the slab. A form with one may be much lower, and may be the one in which it lands on another face.", "In RPBE the reactant lies above the free molecule at this structure, so that method's rates here mean little."], "run_times": ["a search for a fragment's poses with the learned potential PET-MAD (77 atoms): 347 s on 16 vCPUs (AMD EPYC).", "a search for a step's saddles with the learned potential PET-MAD (77 atoms): 798 s on 16 vCPUs (AMD EPYC).", "rev-vdW-DF2 search for a saddle and its ends in our DFT code, with the learned potential PET-MAD choosing the steps, 2 runs (77 atoms): 324 to 2,654 s each on 16 vCPUs (AMD EPYC, Intel Xeon).", "rev-vdW-DF2 relaxation of a slab in our DFT code (72 atoms): 25 s on 16 vCPUs (AMD EPYC).", "rev-vdW-DF2 single point on a slab in our DFT code, with a search for lower electronic states, 3 runs (72 to 77 atoms): 14 to 742 s each on 16 vCPUs (AMD EPYC, Intel Xeon).", "r²SCAN+rVV10 single point on a slab in our DFT code, with a search for lower electronic states, 2 runs (72 to 77 atoms): 85 to 161 s each on 16 vCPUs (AMD EPYC, Intel Xeon).", "optB88-vdW single point on a slab in our DFT code, with a search for lower electronic states, 2 runs (72 to 77 atoms): 27 to 36 s each on 16 vCPUs (AMD EPYC).", "RPBE single point on a slab in our DFT code, with a search for lower electronic states, 2 runs (72 to 77 atoms): 19 to 37 s each on 16 vCPUs (AMD EPYC).", "searches for saddles and their ends with a learned potential, and not DFT (77 atoms): 22 s on one shared H100.", "rev-vdW-DF2 force constants of an adsorbate by finite differences in our DFT code (77 atoms): 1,014 s on 16 vCPUs (Intel Xeon)."]}